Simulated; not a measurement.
{"formula": "C11H10Cl2N2O4", "space_group": "P-1", "property": "refractive index and optical absorption", "method": {"name": "r²SCAN+rVV10 by independent particles, moved to HSE06's gap, without excitons, local fields, phonons or spin–orbit coupling", "program": "dft", "known_error": "In our tests on three crystals of molecules or rare-gas atoms the refractive index was 6 to 9% too high, partly because their relaxed cells are denser than the measured ones."}, "notes": ["Local fields, which are strong in a molecule or a molecular ion, would lower the index most along its bonds, and can halve the birefringence, though they hardly changed a carbonate's.", "The onsets rest on HSE06's gap, which is too narrow in such crystals, and leave out excitons, which lower a real edge and so take back much of that error, or reverse it. In our two tests, that gap lay 0.3 and 0.4 eV above the measured edge of absorption.", "Coordinates of k are in the reciprocal axes of the conventional cell.", "The remaining notes are on the crystal's structure and ground state.", "In a crystal of molecules, the gap in r²SCAN+rVV10 was typically 35 to 45% narrower than by G₀W₀ in our tests."], "values": {"refractive_index_at_long_wavelengths": 1.8, "electronic_permittivity": 3.29, "refractive_index_at_589_nm": 1.89, "refractive_index_at_589_nm_by_polarisation": {"at 26° from a": 1.52, "nearly perpendicular to the ac plane": 1.87, "at 41° from c": 2.27}, "birefringence_at_long_wavelengths": 0.561, "birefringence_at_589_nm": 0.74, "abbe_number": 9.6, "onset_of_direct_absorption_at_1_per_μm_eV": 3.25, "onset_above_band_gap_eV": 0.01, "onset_of_direct_absorption_at_10_per_μm_eV": 3.27, "direct_absorption_at_589_nm_per_μm": 0, "efficiency_of_an_ideal_solar_cell_0.5_μm_thick_by_direct_absorption_percent": 2.4}, "structure": {"cell": {"a": 7.003, "b": 8.488, "c": 11.25, "alpha": 98.74, "beta": 104.86, "gamma": 104.88}, "sites": [["C", "2i", 0.0146, 0.1695, 0.4074], ["C", "2i", 0.0192, 0.304, 0.3349], ["C", "2i", 0.1393, 0.3231, 0.9317], ["C", "2i", 0.1584, 0.6156, 0.354], ["C", "2i", 0.1791, 0.4698, 0.411], ["C", "2i", 0.1807, 0.1855, 0.9749], ["C", "2i", 0.239, 0.4857, 0.0063], ["C", "2i", 0.2977, 0.7828, 0.4244], ["C", "2i", 0.3246, 0.2137, 0.0922], ["C", "2i", 0.3806, 0.5066, 0.1233], ["C", "2i", 0.4268, 0.3735, 0.1696], ["H", "2i", 0.0447, 0.261, 0.2452], ["H", "2i", 0.103, 0.0632, 0.6043], ["H", "2i", 0.0844, 0.8294, 0.2354], ["H", "2i", 0.1087, 0.0603, 0.915], ["H", "2i", 0.1381, 0.6853, 0.6922], ["H", "2i", 0.1691, 0.4942, 0.5072], ["H", "2i", 0.2084, 0.5919, 0.9723], ["H", "2i", 0.3358, 0.4602, 0.4229], ["H", "2i", 0.4605, 0.6061, 0.739], ["H", "2i", 0.4671, 0.098, 0.4344], ["O", "2i", 0.1044, 0.9803, 0.6603], ["O", "2i", 0.1098, 0.1983, 0.5205], ["O", "2i", 0.2902, 0.9127, 0.3878], ["O", "2i", 0.4338, 0.7853, 0.531], ["N", "2i", -0.0001, 0.709, 0.1877], ["N", "2i", 0.0232, 0.586, 0.243], ["Cl", "2i", 0.3848, 0.044, 0.1424], ["Cl", "2i", 0.4885, 0.2926, 0.7851]], "relaxed_in": "r²SCAN+rVV10", "starting_structure": "a measured one from the Crystallography Open Database"}, "ground_state": {"method": "r²SCAN+rVV10", "program": "dft", "energy_above_hull_meV_per_atom": 280, "magnetic_order": "none"}, "notes_on_the_results": {"notes": ["Every transition is moved up by 0.72 eV, which makes the least direct gap 3.25 eV, as in HSE06. That is also its band gap, to within 0.02 eV.", "The transition across r²SCAN+rVV10's least direct gap, at a point near k = (−0.36, 0.43, 0.32), is allowed: its Kane energy 2|p|²/m is 1.20 eV, as a mean over polarisations.", "Some polarisation reaches 1 per μm at 3.25 eV, and at 4.03 eV all of them do, a spread of 0.78 eV. The first polarisation lies at 45° from c and the last at 45° from c, 84° apart. In between, the strongest absorption falls back to 0.00 per μm, at 3.82 eV.", "Up to 10 eV, the mean ε₂, smoothed by 0.1 eV, has 5 peaks, of which the lowest in energy and the most prominent are 4.8 at 3.4 eV, 1.1 at 4.4 eV, 2.2 at 5.4 eV and 2.4 at 6.2 eV.", "The mean indices, the absorption, its onsets and the efficiency are from n and k averaged over the three principal polarisations, whose permittivities are the eigenvalues of the complex tensor. The electronic permittivity is the mean of those eigenvalues in the static limit, and so needn't be the mean index squared.", "At photon energies where a polarisation has a negative ε₁ and an ε₂ under 0.05, it reflects light and hardly absorbs it, so its k counts as zero in the absorption, the onsets and the efficiency.", "The remaining notes are on the crystal's structure and ground state.", "Its volume ends 8% smaller than in the measured structure from which it began. The calculation leaves out thermal and zero-point expansion."]}, "run_times": {"this_property": ["HSE06 single point with band energies (58 atoms, 18 k-points, bands at 8 k-points): 47 s on 32 vCPUs (Intel Xeon).", "r²SCAN+rVV10 single point with independent-particle optics (58 atoms, 36 k-points, 246 bands, k·p interpolation between the k-points): 36 s on 16 vCPUs (AMD EPYC).", "r²SCAN+rVV10 single point with independent-particle optics (58 atoms, 36 k-points, 1 k-point for the optics, 83 empty bands): 33 s on 16 vCPUs (AMD EPYC).", "Together these used 43 vCPU-minutes."]}}